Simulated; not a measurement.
{"formula": "Tl4SeS2", "space_group": "Cmcm", "property": "band gap", "method": {"name": "HSE06, without phonons or spin–orbit coupling, but for the values that name the coupling", "program": "dft", "known_error": "In our tests HSE06 closed several narrow gaps, of up to 0.3 eV, and an optical one of 0.75 eV. A zero can also be false where the real crystal has a lower symmetry."}, "notes": ["The calculation keeps the crystal's symmetry, so it could miss a gap that needs orbitals or charges to order, or atoms to pair.", "The change that spin–orbit coupling makes to the gap is from HSE06 made self-consistent with it.", "A gap that the coupling opens usually lies between inverted bands."], "caution": "The crystal's structure or ground state is in some doubt; see the notes after the results.", "structure": {"cell": {"a": 4.288, "b": 14.472, "c": 13.226}, "sites": [["Tl", "4a", 0, 0, 0], ["Tl", "4c", 0, 0.4455, 0.25], ["Tl", "8f", 0, 0.2839, 0.6231], ["Se", "4c", 0, 0.0602, 0.25], ["S", "8f", 0, 0.3533, 0.0848]], "relaxed_in": "r²SCAN+rVV10", "starting_structure": "a calculated one from the Alexandria database"}, "values": {"band_gap_eV": 0.0, "band_gap_with_spin_orbit_eV": 0.08}, "ground_state": {"method": "r²SCAN+rVV10", "program": "dft", "energy_above_hull_meV_per_atom": 19, "band_gap_eV": 0.0, "band_gap_with_spin_orbit_eV": 0.0, "magnetic_order": "none"}, "notes_on_the_results": {"notes": ["The bands touch, cross or nearly do, so any gap is under 0.05 eV.", "The band edges aren't followed once the gap has closed, so how far the bands overlap or have crossed is unknown.", "The remaining notes are on the crystal's structure and ground state.", "The ground state's bands, in r²SCAN+rVV10, touch or overlap only slightly, and that functional can close a real gap."]}, "run_times": {"this_property": ["HSE06 single point with band energies, 3 runs (14 atoms, 40 k-points): from 35 s to 46 s (both of those: bands at 6 k-points) on 32 vCPUs (Intel Xeon), summing to 1.9 min.", "HSE06+SOC single point with band energies, 5 runs (14 atoms, 40 k-points): from 4.4 min (bands at 3 k-points) to 8.9 min (bands at 11 k-points) on 32 vCPUs (Intel Xeon), summing to 34 min.", "Together these used 19 vCPU-hours."]}}